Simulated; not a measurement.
{"formula": "ReO2Cl3", "space_group": "Pnnm", "property": "lattice thermal conductivity", "of": {"temperature_K": 300}, "method": {"name": "the phonons' Boltzmann equation with three-phonon, four-phonon and isotope scattering, and wave-like tunnelling between branches, on forces from r²SCAN+rVV10", "program": "The DFT code, phono3py 4.13 and FourPhonon 1.3, with our own scripts for the force constants", "known_error": "Our test against measurement left out runs that failed such a check."}, "notes": ["The crystal is taken as perfectly ordered, and any mixing of its elements on one kind of site, as in a solid solution, would usually lower the conductivity, and greatly if their masses differ widely.", "An element's sites are numbered in the order in which the structure lists them.", "Wavevectors q are in the reciprocal axes of the conventional cell.", "The values leave out spin–orbit coupling.", "The remaining notes are on the crystal's structure and ground state.", "In a crystal of molecules, the gap in r²SCAN+rVV10 was typically 35 to 45% narrower than by G₀W₀ in our tests."], "caution": "Some of these results are doubtful; see the notes after them.", "structure": {"cell": {"a": 8.002, "b": 8.091, "c": 7.603}, "sites": [["Re", "4g", 0.0726, 0.2428, 0], ["O", "8h", 0.1071, 0.3645, 0.1756], ["Cl", "4e", 0, 0, 0.2131], ["Cl", "4g", 0.2094, 0.7234, 0], ["Cl", "4g", 0.3288, 0.1231, 0]], "relaxed_in": "r²SCAN+rVV10", "starting_structure": "a calculated one from the Materials Project"}, "values": {"conductivity_W_per_m_K": null}, "ground_state": {"method": "r²SCAN+rVV10", "program": "dft", "energy_above_hull_meV_per_atom": 2, "magnetic_order": "none"}, "notes_on_the_results": {"notes": ["The conductivity isn't settled, since much of the heat would pass by tunnelling between modes, which this method overestimates in a crystal of weakly bound layers, chains or molecules.", "The solution itself came to 0.55 W/(m K), as a mean over directions. That and the figures below may be far off, and count as no values. The force constants were fitted to the forces in 58 randomly displaced supercells, with Born charges found by perturbation theory with r²SCAN.", "By direction, the solution came to 0.39 W/(m K) along a, 0.77 along b and 0.47 along c. The lowest isn't settled, since much of it is tunnelling between modes, which this method overestimates across weakly bound layers or chains. The middle principal value, 0.47, may be too high, since 47% of it is tunnelling between modes, which this method overestimates across weakly bound chains or molecules.", "The heat capacity is 1.68 MJ/(m³ K). In displacements as large as classical thermal motion's, the cubic forces are 14% of the harmonic ones. The strongest bonds set that figure, which says little of a loosely held atom. Over all the modes, most of which carry little heat, the phonons' widths are on average 7.8% of their frequencies, and would be 3.5% without four-phonon scattering. Four-phonon collisions make 19% of the scattering of those that carry the heat.", "Half of the heat is carried by phonons below 24 cm⁻¹, and nine tenths below 61, in a spectrum that reaches 1034 and whose widest gap runs from 407 to 986. Half is carried by free paths of over 6.1 nm, in modes that hold 1.3% of the heat capacity. Half is carried by phonons that are faster than 1.3 km/s, and half by those that live longer than 4.5 ps. These medians follow whichever modes still carry the heat, so more scattering can raise them.", "By frequency, in steps of 20 cm⁻¹ from zero, the shares of the heat are 31, 50, 9, 1, 1, 2, 0, 0 and 0%, with 5% above 180. By branch, counted from the lowest at each wavevector, the first 6 carry 23, 24, 24, 7, 5 and 1%, and the other 66 together 15%.", "These are the 8 modes with the largest shares of the heat on this mesh of 343 wavevectors, each with its number of equivalent wavevectors, its frequency, speed and lifetime, and their joint share: branch 3 at q = (1/7, 1/7, 0), ×4, 22 cm⁻¹, 2.8 km/s, 9.5 ps, 3.3%; branch 3 at q = (0, 1/7, 0), ×2, 20 cm⁻¹, 3.2 km/s, 13 ps, 3.2%; branch 3 at q = (0, 1/7, 1/7), ×4, 21 cm⁻¹, 2.9 km/s, 7.6 ps, 2.8%; branch 3 at q = (1/7, 1/7, 1/7), ×8, 24 cm⁻¹, 2.2 km/s, 5.4 ps, 2.2%; branch 2 at q = (1/7, 0, 0), ×2, 9 cm⁻¹, 1.4 km/s, 34 ps, 1.8%; branch 2 at q = (1/7, 1/7, 1/7), ×8, 19 cm⁻¹, 1.8 km/s, 6.4 ps, 1.6%; branch 1 at q = (1/7, 1/7, 1/7), ×8, 10 cm⁻¹, 1.3 km/s, 12 ps, 1.6%; branch 3 at q = (0, 0, 1/7), ×2, 13 cm⁻¹, 2.0 km/s, 14 ps, 1.6%. The modes nearest Γ also stand for the longer waves that the mesh misses, so their shares, and those of the lowest frequencies, depend on the mesh. The four-phonon rates are sampled at random, so the lifetime and share of a mode that is scattered mostly that way can be far off.", "It would be 21% higher without four-phonon scattering, 1% higher with one isotope of each element, and 1% lower by relaxation times, which treat every collision as resisting the flow. Tunnelling between modes gives 36% of it, or 0.20 W/(m K), which is left out of the shares of the heat above. Our own correction for the longest sound waves, which phono3py's mesh samples poorly, gives 7% of the conductivity. In grains of 100 nm, whose walls scatter every phonon, it is 0.51 W/(m K), or 93% as much. That includes 0.20 W/(m K) of tunnelling, which was calculated again with the walls' scattering added to the modes' widths. Of the heat in those grains, tunnelling aside, half is carried below 26 cm⁻¹ and nine tenths below 68, and the lowest three branches carry 69%. Tunnelling isn't calculated again for the mean values without four-phonon scattering and with one isotope of each element, but is held at 0.20 W/(m K).", "By the fitted force constants, the lowest optical mode at Γ is 32 cm⁻¹, moving the atoms mostly along c, with 54% of its kinetic energy on Re, 34% on Cl (28% on Cl2) and 12% on O; and the lowest mode of the waves that double the cell, at q = (1/2, 0, 1/2), is 18 cm⁻¹, with 58% of its kinetic energy on Re, 31% on Cl (11% on Cl2 and 10% on Cl1) and 11% on O. Under 40 cm⁻¹ the fit can be off by tens of cm⁻¹, and can hide a weak instability. A mode can be low because its atoms are heavy, so these shares needn't show which atom is held most loosely.", "At 300 K its phonons are strongly damped. Heat then also shifts their frequencies, which is left out, and can change the value by a third or more. The widths and the four-phonon share may be too high, and the conductivity too low, since the crystal has stiff bonds, with phonons up to 1034 cm⁻¹, and where such bonds swing, as in a molecular ion, this method can overstate four-phonon scattering.", "A separate calculation of its harmonic spectrum, by frozen waves, found no imaginary mode at its own wavevectors."]}, "run_times": {"this_property": ["Drawing of randomly displaced supercells: 1 s on 4 vCPUs (AMD EPYC).", "r²SCAN+rVV10 single point, 62 runs: from 7 s (72 atoms, 4 k-points) to 76 s (120 atoms, 4 k-points) on 16 vCPUs, summing to 25 min.", "r²SCAN DFPT permittivity and Born charges with their ground state (24 atoms, 36 k-points, further k-points of its own for the field's response): 26 s on 16 vCPUs (Intel Xeon).", "phono3py and FourPhonon, phonon Boltzmann transport with three-phonon scattering and randomly sampled four-phonon processes, after a fit of force constants to given forces (24 atoms, 343 three-phonon q-points): 5.7 min on 16 vCPUs (AMD EPYC).", "Together these used 8.2 vCPU-hours."]}}